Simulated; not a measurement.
{"title": "Infrared bands before and after a step. SiH₂Cl₂(g) → SiHCl₂* + H*, at two bonded surface atoms (bare Ge and bare Ge) on otherwise H-covered Ge(110)", "sort": "dissociative adsorption", "process": "epitaxy on Ge from the vapour, or its doping, pretreatment or contamination", "equation": "SiH₂Cl₂(g) → SiHCl₂* + H*", "surface": "H-covered Ge(110): unreconstructed. Each dangling bond bears H, except at the reacting site. The site is two bonded surface atoms (Ge and Ge), which are bare. What it costs to uncover a site isn't counted. In the equation, * marks a group on the surface.", "molecules": ["dichlorosilane"], "series": [{"series": "dissociative adsorption, as the crystal changes (reaction: SiH₂Cl₂(g) → SiHCl₂* + H*; face: (110); cover of the other sites: H; site: two bonded surface atoms)", "what_changes": "the crystal", "here": "Ge, at two bonded surface atoms (bare Ge and bare Ge)"}, {"series": "dissociative adsorption, as the reaction changes (crystal: Ge; face: (110); cover of the other sites: H; at two bonded surface atoms (bare Ge and bare Ge))", "what_changes": "the reaction", "here": "SiH₂Cl₂(g) → SiHCl₂* + H*"}, {"series": "dissociative adsorption, as the face changes (reaction: SiH₂Cl₂(g) → SiHCl₂* + H*; crystal: Ge; cover of the other sites: H)", "what_changes": "the face", "here": "(110), at two bonded surface atoms (bare Ge and bare Ge)"}], "method": {"structures": "The slab has 5 atomic layers, and was built at the bulk's r²SCAN+rVV10 lattice constants. Its lowest layer is held, as is the underside's ending of H. The top's reconstruction and cover were chosen, and weren't tested against others. A learned potential (or in a few steps a rule) proposed the step's product, and r²SCAN+rVV10 in our DFT code relaxed it and the surface before the step. Lower forms may exist. The periodic cell is 12.00 by 11.31 Å at 90°, with about 10 Å of vacuum along z. For this record each method relaxed all but the 24 held atoms again, in that same cell, by our quasi-Newton optimiser on VASP's forces, to 0.015 eV/Å unless a doubt says otherwise.", "dft": "Plane-wave PAW DFT in VASP 6.6.1, with a cutoff of 520 eV, a 2×2 mesh of k-points shifted from Γ by 0.5 and 0.5 of a step, Gaussian smearing of 0.02 eV, a dipole correction, and no spin unless a note says so. The slab's Ge has no semicore shells, but for some or all of the atoms that move. A value is r²SCAN+rVV10's unless it names another method.", "vibrations": "Each method's force constants are from central differences of its forces, at ±0.03 Å, or ±0.015 Å for an H on C, N, O, F or another H. Only the atoms whose positions are listed move: the added and the reacting groups, some other groups whose bond to H the step stretches, shortens or turns, and some of the atoms that hold them. The others are held in place, and atoms that a translation of the slab relates share their constants.", "bands": "A band gathers nearby modes with one assignment, and gives their summed intensity and their mean wavenumber, weighted by the intensities of r²SCAN+rVV10's modes. Another method's modes, and those with every moving H replaced by D, are matched by overlap, and left out where that is poor. Modes under 300 cm⁻¹ aren't given, nor the slab's own, nor most that are dark because like groups move out of phase. A band's coupling is the kinetic energy that the held neighbours would have as free masses, as a share of its own. It's stated from 4%, where the band is less sure, and the band is left out from 8%, or from 30% for a ligand's own motion. Some that are given still lie among the slab's own phonons, and would mix with them.", "assignments": "Our code makes the assignments, by each bond's share of the potential energy and the bends' kinetic energies. Shares are rough for bends, and for bonds in a ring or a bridge, so a name with a share under half is unsure too. “On” lists a group's bonded neighbours, and a dash says nothing of a bond's order. Symmetric and antisymmetric compare a bridge's bonds to like atoms, and otherwise the like bonds of the atom that is named first. A force constant is the Cartesian one between the bond's two atoms, along the bond, and not a valence one.", "intensities": "An intensity is the usual double-harmonic one, per mole of cells, for only the named directions of the field. The normal one is from the slope of the whole cell's dipole, so it includes the slab's screening, and is that for a field in the vacuum. That slope is found from the forces in fields of ±0.1 V/Å. No in-plane one is given for a structure with spin, a gap under 0.5 eV or Born charges that failed our checks, where a band that looks weak may be strong for a field along the surface.", "anharmonicity": "“With anharmonicity” is an estimate for stretches of H, which takes each bond as a Morse oscillator whose exponent is from DFT's forces at ±0.06 Å, with one exponent for all of a carbon's H. It's rough for hydrogen-bonded groups."}, "known_errors": ["Against 31 measured bands of groups on semiconductors, r²SCAN+rVV10's wavenumbers (with anharmonicity for stretches of H, and otherwise harmonic) are a median 0.6% off, or 12 cm⁻¹, with 12 too high. 30 are within 6%, and the worst is 7% off. Of 23 differences of 20 cm⁻¹ or more between like bands, 23 have the right sign, and their median error is 30%. That passed our marks, which were a median of 2.5%, nine in ten within 6%, four signs in five, and differences to 50%.", "Intensities weren't checked on surfaces. In 21 measured bands of 8 small gases, r²SCAN+rVV10's are a median 18% off, and lie between 0.7 and 1.6 times the measured ones, which are themselves unsure by 10 to 20%.", "On 10 structures, letting one more shell of atoms move moved the bands above 1200 cm⁻¹ by a median of under 0.1% (at most 0.9%), and moved or split the lower ones by a median 0.7% (at most 7.4%). The former's intensities of over 10 km/mol changed by a median of under 1% (at most 87%).", "On 10 structures, a cutoff of 800 eV with finer grids (or on a metal a finer k-mesh and semicore shells) moved the bands above 1200 cm⁻¹ by a median 0.4% (at most 0.9%), and moved or split the lower ones by a median 0.2% (at most 2.1%). The former's intensities of over 10 km/mol changed by a median 3% (at most 25%).", "Wavenumbers are unscaled, and are for this one structure at rest, with its periodic images moving in phase. Overtones, Fermi resonances, line widths, temperature, other conformers and sites, and coupling to groups that are held are all left out."], "before_the_step": {"moving_atoms": "GeH", "modes_given": "3 of 6", "bands": [{"assignment": "Ge–H stretch of GeH on three Ge", "at": "Ge5", "modes": 1, "harmonic_per_cm": {"r²SCAN+rVV10": 2020, "rev-vdW-DF2": 1924, "PBEsol": 1958}, "with_anharmonicity_per_cm": 1939, "harmonic_with_D_per_cm": 1438, "bond_Å": {"r²SCAN+rVV10": 1.55, "rev-vdW-DF2": 1.566, "PBEsol": 1.558}, "force_constant_eV_per_Å2": 14.3}, {"assignment": "bend of GeH on three Ge", "at": "Ge5", "modes": 2, "harmonic_per_cm": {"r²SCAN+rVV10": 579, "rev-vdW-DF2": 547, "PBEsol": 546}, "range_per_cm": [566, 580], "harmonic_with_D_per_cm": 413, "normal_intensity_km_per_mol": {"r²SCAN+rVV10": 1.5, "rev-vdW-DF2": 1.6, "PBEsol": 1.2}}], "agreement": "rev-vdW-DF2's wavenumbers lie a mean 5.1% below r²SCAN+rVV10's. PBEsol's wavenumbers lie a mean 4.4% below r²SCAN+rVV10's.", "positions_Å": "Ge5 5.95 4.33 13.97; H76 6.07 3.37 15.19"}, "after_the_step": {"moving_atoms": "Ge₃SiH₃Cl₂", "modes_given": "12 of 27", "bands": [{"assignment": "Si–H stretch of SiH on two Cl and Ge", "at": "Si83", "modes": 1, "harmonic_per_cm": {"r²SCAN+rVV10": 2243, "rev-vdW-DF2": 2166, "PBEsol": 2151}, "with_anharmonicity_per_cm": 2163, "harmonic_with_D_per_cm": 1614, "normal_intensity_km_per_mol": {"r²SCAN+rVV10": 0.0, "rev-vdW-DF2": 0.1, "PBEsol": 0.1}, "bond_Å": {"r²SCAN+rVV10": 1.475, "rev-vdW-DF2": 1.488, "PBEsol": 1.494}, "force_constant_eV_per_Å2": 17.5}, {"assignment": "Ge–H stretch of GeH on three Ge", "at": "Ge5 Ge8", "modes": 2, "harmonic_per_cm": {"r²SCAN+rVV10": 2063, "rev-vdW-DF2": 1972, "PBEsol": 1999}, "range_per_cm": [2056, 2068], "with_anharmonicity_per_cm": 1983, "harmonic_with_D_per_cm": 1468, "bond_Å": {"r²SCAN+rVV10": 1.541, "rev-vdW-DF2": 1.556, "PBEsol": 1.55}, "force_constant_eV_per_Å2": 15.0}, {"assignment": "bend of SiH on two Cl and Ge", "at": "Si83", "modes": 1, "harmonic_per_cm": {"r²SCAN+rVV10": 790, "rev-vdW-DF2": 747, "PBEsol": 727}, "harmonic_with_D_per_cm": 584, "normal_intensity_km_per_mol": {"r²SCAN+rVV10": 0.0, "rev-vdW-DF2": 0.0, "PBEsol": 0.0}}, {"assignment": "bend of SiH on two Cl and Ge", "at": "Si83", "modes": 1, "harmonic_per_cm": {"r²SCAN+rVV10": 741, "rev-vdW-DF2": 707, "PBEsol": 695}, "harmonic_with_D_per_cm": 558}, {"assignment": "bend of GeH on three Ge", "at": "Ge5 Ge8", "modes": 4, "harmonic_per_cm": {"r²SCAN+rVV10": 571, "rev-vdW-DF2": 540, "PBEsol": 540}, "range_per_cm": [563, 586], "harmonic_with_D_per_cm": 408}, {"assignment": "antisymmetric Si–Cl stretch of Cl on Si", "at": "Cl84 Cl85", "modes": 1, "harmonic_per_cm": {"r²SCAN+rVV10": 557, "rev-vdW-DF2": 530, "PBEsol": 546}, "harmonic_with_D_per_cm": 540, "normal_intensity_km_per_mol": {"r²SCAN+rVV10": 0.0, "rev-vdW-DF2": 0.0, "PBEsol": 0.0}, "bond_Å": {"r²SCAN+rVV10": 2.056, "rev-vdW-DF2": 2.074, "PBEsol": 2.063}, "force_constant_eV_per_Å2": 14.4}, {"assignment": "symmetric Si–Cl stretch of Cl on Si", "at": "Cl84 Cl85", "modes": 1, "harmonic_per_cm": {"r²SCAN+rVV10": 517, "rev-vdW-DF2": 493, "PBEsol": 505}, "harmonic_with_D_per_cm": 507, "bond_Å": {"r²SCAN+rVV10": 2.056, "rev-vdW-DF2": 2.074, "PBEsol": 2.063}, "force_constant_eV_per_Å2": 14.4}, {"assignment": "Ge–Si stretch of SiH on two Cl and Ge", "at": "Si83", "share_percent": 69, "modes": 1, "harmonic_per_cm": {"r²SCAN+rVV10": 331, "rev-vdW-DF2": 314, "PBEsol": 319}, "harmonic_with_D_per_cm": 319, "normal_intensity_km_per_mol": {"r²SCAN+rVV10": 0.2, "rev-vdW-DF2": 0.3, "PBEsol": 0.3}, "bond_Å": {"r²SCAN+rVV10": 2.398, "rev-vdW-DF2": 2.418, "PBEsol": 2.401}, "force_constant_eV_per_Å2": 8.1}], "agreement": "rev-vdW-DF2's wavenumbers lie a mean 4.7% below r²SCAN+rVV10's, and it agrees on the order of 7 of 7 pairs of bands 20 to 200 cm⁻¹ apart. PBEsol's wavenumbers lie a mean 4.3% below r²SCAN+rVV10's, and it agrees on the order of 7 of 7 pairs of bands 20 to 200 cm⁻¹ apart.", "positions_Å": "Ge4 2.00 4.26 14.00; Ge5 6.01 4.25 13.96; Ge8 4.01 5.64 13.97; H76 6.04 3.34 15.20; Si83 2.00 3.13 16.12; Cl84 3.67 3.70 17.18; Cl85 0.34 3.71 17.19; H86 4.01 6.55 15.22; H87 2.00 1.66 16.10"}, "difference_spectrum": {"about": "r²SCAN+rVV10's harmonic spectrum of the moving groups alone, after the step less before, for a field along the normal, with Gaussian lines 20 cm⁻¹ wide at half height. These are its largest peaks above 950 cm⁻¹ that come from the bands given, each as the km/mol of one line of the same height. A band that only shifts makes a loss beside a gain, though one of the two can be too low or too weak to be listed. Gases aren't included. Nor are any groups that were held, whose intensities can change by as much or more, as an adsorbate screens or turns them.", "peaks": [{"per_cm": 2064, "mostly": "Ge–H stretch of GeH on three Ge"}, {"per_cm": 2020, "mostly": "Ge–H stretch of GeH on three Ge"}], "held_groups": "By PBEsol's forces in fields of ±0.1 V/Å, and with each bond as a local mode, the held bonds' stretches' summed normal intensity goes from 133 to 97 km/mol for 9 Ge–H."}, "run_times": ["r²SCAN+rVV10 relaxation in VASP, after a rough warm-up in PBEsol, 2 runs (82 to 87 atoms): 1,040 to 1,302 s each on 32 vCPUs (Intel Xeon).", "r²SCAN+rVV10 force constants and dipole derivatives by finite differences in VASP, after a rough warm-up in PBEsol, 4 runs (82 to 87 atoms): 2,047 to 9,849 s each on 32 vCPUs (AMD EPYC).", "r²SCAN+rVV10 forces in two fields along the normal in VASP, after a rough warm-up in PBEsol, 2 runs (82 to 87 atoms): 711 to 795 s each on 32 vCPUs (AMD EPYC).", "rev-vdW-DF2 relaxation in VASP, after a rough warm-up in PBEsol, 2 runs (82 to 87 atoms): 1,149 to 1,289 s each on 16 vCPUs (AMD EPYC, Intel Xeon).", "rev-vdW-DF2 force constants and dipole derivatives by finite differences in VASP, after a rough warm-up in PBEsol, 3 runs (82 to 87 atoms): 1,892 to 14,367 s each on 16 vCPUs (AMD EPYC).", "rev-vdW-DF2 forces in two fields along the normal in VASP, after a rough warm-up in PBEsol, 2 runs (82 to 87 atoms): 605 to 706 s each on 16 vCPUs (AMD EPYC).", "PBEsol relaxation in VASP, after a rough warm-up in PBEsol, 2 runs (82 to 87 atoms): 430 to 810 s each on 16 vCPUs (AMD EPYC).", "PBEsol force constants and dipole derivatives by finite differences in VASP, after a rough warm-up in PBEsol, 3 runs (82 to 87 atoms): 1,363 to 10,547 s each on 16 vCPUs (AMD EPYC).", "PBEsol Born charges by perturbation theory in VASP, after a rough warm-up in PBEsol, 2 runs (82 to 87 atoms): 1,851 to 8,399 s each on 16 vCPUs (AMD EPYC, Intel Xeon).", "PBEsol forces in two fields along the normal in VASP, after a rough warm-up in PBEsol, 2 runs (82 to 87 atoms): 370 to 454 s each on 16 vCPUs (AMD EPYC)."]}